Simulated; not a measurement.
{"formula": "ScPO4", "space_group": "I4_1/amd", "property": "relaxed structure and ground state", "method": {"name": "BEEF-vdW", "program": "VASP 6.6.1", "in_general": "The crystal is relaxed with density functional theory in VASP, a plane-wave PAW code, using BEEF-vdW, a nonlocal van der Waals functional that was trained on molecules, solids and surfaces, with spin. DFT starts from a learned potential's guess (PET-MAD or PET-OMat) where that lies near the starting structure, and from the starting structure too where the guess goes far. A few collinear magnetic orders are tried wherever a moment survives, and the relaxation keeps the starting symmetry unless such an order lowers it. All this is at 0 K, for perfectly ordered crystals, without zero-point energy, spin–orbit coupling or a Hubbard U. VASP gives the energies, forces and stresses, and our own optimiser moves the atoms and the cell, with the stress corrected for the finite cutoff."}, "structure": {"origin_choice": 2, "cell": {"a": 6.68, "c": 5.833}, "sites": [["Sc", "4a", 0, 0.75, 0.125], ["P", "4b", 0, 0.25, 0.375], ["O", "16h", 0, 0.0714, 0.2061]], "relaxed_in": "BEEF-vdW", "starting_structure": "a measured one from the Crystallography Open Database", "before_relaxation": {"space_group": "I4_1/amd", "origin_choice": 2, "cell": {"a": 6.589, "c": 5.806}, "sites": [["Sc", "4a", 0, 0.75, 0.125], ["P", "4b", 0, 0.25, 0.375], ["O", "16h", 0, 0.07, 0.2067]]}}, "values": {"volume_Å3_per_atom": 10.85, "density_g_per_cm3": 3.57, "formation_energy_eV_per_atom": -2.892, "band_gap_eV": 4.48, "least_direct_gap_eV": 4.65, "magnetic_order": "none"}, "measured": ["Measured at an unlisted temperature: a = 6.589 Å and c = 5.806 Å (Bernhard et al., American Mineralogist 83, 625, 1998; COD 9001949). The relaxed volume is 3.3% larger. In the measured cell, the relaxed fractional coordinates put every atom within 0.01 Å of its measured place."], "notes_on_the_results": {"notes": ["Relaxed ScPO₄: space group I4_1/amd, 12 atoms in the primitive cell, 10.85 Å³ per atom, 3.57 g/cm³", "Neighbours: Sc has 8 O (4 at 2.20 and 4 at 2.27 Å) [distorted ScO₈ triangular dodecahedron]. P has 4 O at 1.55 Å. O has 1 P at 1.55 Å and 2 Sc at 2.20 and 2.27 Å. The shortest Sc–Sc distance is 3.64 Å.", "Formation energy: −2.892 eV per atom, from hcp Sc (space group P6_3/mmc, ferromagnetic in BEEF-vdW, unlike the real metal), black P (space group Cmce; measured enthalpies usually start from red P or else from white P, which lies higher) and O₂ molecules.", "Magnetism: no moments survive from a start with parallel spins.", "Band gap (BEEF-vdW): 4.48 eV, indirect, from Γ to a point near k = (0.44, 0.39, 0.5). The least direct gap is 4.65 eV, at Γ. Here k is in the reciprocal axes of the conventional cell."]}, "run_times": {"this_calculation": ["VASP, BEEF-vdW single point, 2 runs (12 atoms): 44 s (32 k-points, spin-polarised, light settings) and 66 s (192 k-points) on 16 vCPUs (AMD EPYC).", "The learned potential PET-OMat, finite-difference Hessian to precondition DFT's relaxation (12 atoms): 8 s on 4 vCPUs (AMD EPYC).", "VASP, BEEF-vdW relaxation (12 atoms, 32 k-points, 4 steps): 1.9 min on 16 vCPUs (AMD EPYC).", "VASP, BEEF-vdW single point with band energies (12 atoms, 4×4×4 k-mesh, bands at 69 k-points): 86 s on 16 vCPUs (AMD EPYC).", "Together these used 83 vCPU-minutes."]}}